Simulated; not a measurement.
{"formula": "SnGe7Te8", "space_group": "R3m", "property": "refractive index and optical absorption", "method": {"name": "r²SCAN+rVV10 by independent particles, moved to HSE06's gap, without excitons, local fields, phonons or spin–orbit coupling", "program": "dft", "known_error": "In our tests on 54 crystals with direct gaps over 1.2 eV, it missed the refractive index measured below the gap by 3% on average, while Abbe numbers were about a quarter too high, and absorption near the edge was often only half the measured."}, "notes": ["If p, d or f levels of Te form a band edge, spin–orbit coupling mixes them, which can brighten a weak or forbidden transition, though not one that parity forbids, and can shrink the spread between polarisations.", "The remaining notes are on the crystal's structure and ground state.", "The ground state's two gaps alone don't show whether spin–orbit coupling has inverted the bands."], "caution": "The crystal's structure or ground state is in some doubt; see the notes after the results.", "structure": {"cell": {"a": 8.415, "c": 21.837}, "sites": [["Sn", "3a", 0, 0, 0], ["Ge", "3a", 0, 0, 0.4979], ["Ge", "9b", 0.1672, 0.8328, 0.3267], ["Ge", "9b", 0.1662, 0.8338, 0.8279], ["Te", "3a", 0, 0, 0.2611], ["Te", "3a", 0, 0, 0.7614], ["Te", "9b", 0.1619, 0.8381, 0.5923], ["Te", "9b", 0.1685, 0.8315, 0.0964]], "relaxed_in": "r²SCAN+rVV10", "starting_structure": "an ordered model of a disordered alloy, made by putting other elements into a structure from the Materials Project or the Crystallography Open Database and relaxing it with the learned potential PET-OMat"}, "values": {"refractive_index_at_long_wavelengths": 5.82, "electronic_permittivity": 33.8, "refractive_index_at_589_nm": 5.59, "refractive_index_at_589_nm_by_polarisation": {"across c": 5.39, "along c": 6.09}, "birefringence_at_long_wavelengths": 0.471, "birefringence_at_589_nm": 0.696, "abbe_number": null, "onset_of_direct_absorption_at_1_per_μm_eV": 0.81, "onset_above_band_gap_eV": 0.25, "onset_of_direct_absorption_at_10_per_μm_eV": 1.13, "direct_absorption_at_589_nm_per_μm": 100, "efficiency_of_an_ideal_solar_cell_0.5_μm_thick_by_direct_absorption_percent": 15.0}, "ground_state": {"method": "r²SCAN+rVV10", "program": "dft", "energy_above_hull_meV_per_atom": 30, "magnetic_order": "none"}, "notes_on_the_results": {"notes": ["Every transition is moved up by 0.18 eV, which makes the least direct gap 0.55 eV, as in HSE06. That is also its band gap.", "The transition across r²SCAN+rVV10's least direct gap, at Γ, is weak: its Kane energy 2|p|²/m is 0.01 eV, as a mean over polarisations (0.02 across c and 0.00 along c). That is summed over the 2 transitions within about 0.03 eV of the lowest. The first transition at that point whose mean Kane energy is 1 eV or more lies 0.09 eV higher.", "Some polarisation reaches 1 per μm at 0.67 eV, and at 0.91 eV all of them do, a spread of 0.24 eV. By axis, it is first reached at 0.91 eV across c and 0.67 eV along c.", "Up to 8 eV, the mean ε₂, smoothed, has peaks of 55 at 2.0 eV and 6.4 at 6.2 eV.", "Light of 589 nm lies above the direct gap, so the index there is the real part of a complex one, which we haven't tested and which can change fast with the wavelength. The mean index doesn't rise from 656 nm to 486, where it is 6.42 and 3.72, so it has no Abbe number.", "Sunlight (AM1.5G) offers 64.6 mA/cm² above the band gap of 0.55 eV, of which a film 500 nm thick on a mirror, with no reflection at its front, absorbs 56.7. With only the radiative loss of a perfect absorber with that gap, a film's efficiency would be 15.0%.", "The onsets share the error of HSE06's gap. In our tests on 27 semiconductors to which it gave under 1 eV, HSE06 missed the measured gap by 0.2 eV on average.", "The remaining notes are on the crystal's structure and ground state.", "In r²SCAN+rVV10, a gap as narrow as this crystal's is often half the real one, or less."]}, "run_times": {"this_property": ["HSE06 single point with band energies (16 atoms, 50 k-points, bands at 3 k-points): 63 s on 16 vCPUs (AMD EPYC).", "r²SCAN+rVV10 single point with independent-particle optics, 2 runs (16 atoms, 108 k-points): 24 s (1 k-point for the optics, 21 empty bands) and 70 min (80 empty bands) on 16 vCPUs (AMD EPYC).", "Together these used 19 vCPU-hours."]}}